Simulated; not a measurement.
{"formula": "BaSrCoF6", "space_group": "P-31c", "property": "band gap", "method": {"name": "HSE06, without phonons or spin–orbit coupling", "program": "dft", "known_error": "In our tests on 44 magnetic insulators of 3d metals, HSE06 missed the measured gap, mostly an edge of absorption, by 0.7 eV on average, and was usually too wide."}, "notes": ["Excitations within a partly filled d shell can absorb light far below this gap.", "The remaining notes are on the crystal's structure and ground state.", "r²SCAN+U can choose the wrong magnetic order, or give one to a crystal that really has none."], "caution": "The crystal's structure or ground state is in some doubt; see the notes after the results.", "values": {"band_gap_eV": 5.25, "gap_type": "direct", "valence_top_at": "Γ", "conduction_bottom_at": "Γ", "least_direct_gap_eV": 5.25, "sizes_of_the_largest_moments_within_atomic_spheres_μB": {"Co": 2.67}}, "structure": {"cell": {"a": 5.928, "c": 10.647}, "sites": [["Ba", "2b", 0, 0, 0], ["Sr", "2c", "1/3", "2/3", 0.25], ["Co", "2d", "2/3", "1/3", 0.25], ["F", "12i", 0.0438, 0.3783, 0.6428]], "relaxed_in": "r²SCAN+U (U = 2.3 eV on Co)", "starting_structure": "a calculated one from the Alexandria database"}, "ground_state": {"method": "r²SCAN+U", "program": "dft", "energy_above_hull_meV_per_atom": 108, "band_gap_eV": 4.09, "magnetic_order": "ferromagnetic", "kind_of_order_is_decided_in_this_method": false}, "notes_on_the_results": {"notes": ["Both edges belong to the minority spin.", "The conduction bands are as low at M, to within 0.01 eV.", "The remaining notes are on the crystal's structure and ground state.", "The magnetic order is undecided, since the lowest states are too close to rank with confidence."]}, "run_times": {"this_property": ["HSE06 single point with band energies (18 atoms, 32 k-points, bands at 1 k-point, spin-polarised): 88 s on 16 vCPUs (AMD EPYC)."]}}